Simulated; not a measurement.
{"formula": "RbNpI2Br6", "space_group": "P-1", "property": "relaxed structure and formation energy", "method": {"name": "r²SCAN+rVV10", "program": "dft", "known_error": "On compounds of Pa to Cm in our tests, with or without rVV10, it missed over 50 measured formation enthalpies by 0.07 to 0.08 eV per atom and 147 volumes by 2.2% on average."}, "notes": ["A learned potential took the relaxation's first steps, and DFT finished it. No distortion of lower symmetry was looked for, except any that an order of spins or orbitals brings, so the crystal may be unstable against one.", "The values with spin–orbit coupling rest on a further run, with no atom moved and the spins started along c. All the others leave it out. With Pa to Cm we haven't tested the coupling's effect on the formation energy against measurement, and it can differ much between functionals and between programs.", "The hull is built from a list of measured and predicted phases of these elements, in the same method. Most of those were relaxed by a learned potential and then loosely by DFT, which in a few left the potential's cell as it was.", "In our tests the cohesive energies of Th to Cm missed by up to 1 eV per atom.", "A label such as Br1 counts that element's sites, in the structure's order.", "Our list of phases has no other structure of this formula, so none was compared.", "A partly filled 5f shell has several states in r²SCAN, and a calculation can end in one that is up to 0.1 eV per atom above the lowest, with another gap and another ranking of the magnetic orders.", "The moments on neptunium are the spins alone, without the orbital moment, which opposes the spin and is usually as large or larger. The real moments on neptunium, and their order, may be quite different, or they may vanish.", "Neptunium has no stable isotope, so this crystal is radioactive.", "Its gap is called direct or indirect in the zone of the magnetic cell, which is twice as large as the crystal's primitive cell and folds its bands. r²SCAN puts the filled 5f levels of neptunium too high and the empty ones too low, so the real gap may be much wider than r²SCAN's, as it was by 1.5 to 2 eV in our tests of three dioxides.", "With spin–orbit coupling a gap in r²SCAN+rVV10 is usually too narrow, so it needn't be nearer the real one than the gap without.", "r²SCAN+rVV10 can choose the wrong magnetic order, or give one to a crystal that really has none."], "caution": "Some of these results are doubtful; see the notes after them.", "values": {"formation_energy_eV_per_atom": -1.183, "energy_above_hull_meV_per_atom": 77, "cohesive_energy_eV_per_atom": 2.94, "band_gap_eV": 0.56, "gap_is_direct": false, "least_direct_gap_eV": 0.6, "density_g_per_cm3": 4.7, "volume_Å3_per_atom": 37.31, "magnetic_order": "antiferromagnetic", "kind_of_order_is_decided_in_this_method": false, "net_moment_μB_per_formula_unit": 0.0, "formation_energy_with_spin_orbit_eV_per_atom": -1.192, "band_gap_with_spin_orbit_eV": 0.42, "dimensions_of_bonding": 3, "is_polar": false, "nearest_neighbours_Å": {"Np–Br": 2.67, "I–I": 2.74, "Rb–Br": 3.52}, "neighbours": {"Rb": "6 Br (2 at 3.52, 2 at 3.58 and 2 at 4.21 Å) and 4 I (2 at 3.64 and 2 at 4.29 Å) [2 more Br at 4.38 Å]", "Np": "6 Br (2 at 2.67, 2 at 2.68 and 2 at 2.71 Å) [NpBr₆ octahedron, angles 86 to 94°]", "I": "1 I at 2.74 Å, 1 Br at 3.19 Å (I–I–Br 174°) and 2 Rb at 3.64 and 4.29 Å", "Br1": "1 Np at 2.67 Å and 1 Rb at 3.52 Å", "Br2": "1 Np at 2.68 Å and 2 Rb at 3.58 and 4.21 Å", "Br3": "1 Np at 2.71 Å and 1 I at 3.19 Å"}, "lowest_mixture_of_other_formulas": [{"formula": "Rb2NpBr6", "space_group": "P4/mnc", "share_of_atoms": 0.45, "formation_energy_eV_per_atom": -1.873, "structure_is_by_analogy": true}, {"formula": "NpBr4", "space_group": "I4_1/a", "share_of_atoms": 0.25, "formation_energy_eV_per_atom": -1.599, "structure_is_by_analogy": true}, {"formula": "I3Br", "space_group": "Pmmn", "share_of_atoms": 0.2, "formation_energy_eV_per_atom": -0.052, "structure_is_by_analogy": true}, {"formula": "IBr", "space_group": "Cmcm", "share_of_atoms": 0.1, "formation_energy_eV_per_atom": -0.07, "structure_is_from": "the Materials Project"}], "energy_above_that_mixture_meV_per_atom": 77}, "structure": {"cell": {"a": 6.821, "b": 7.465, "c": 8.751, "alpha": 68.83, "beta": 80.78, "gamma": 63.89}, "sites": [["Rb", "1a", 0, 0, 0], ["Np", "1f", 0.5, 0, 0.5], ["I", "2i", 0.1608, 0.5277, 0.8906], ["Br", "2i", 0.0765, 0.1639, 0.573], ["Br", "2i", 0.416, 0.9701, 0.2232], ["Br", "2i", 0.4455, 0.4038, 0.3351]], "relaxed_in": "r²SCAN+rVV10", "before_relaxation": {"source": "a calculated one from the Alexandria database", "space_group": "P1", "cell": {"a": 7.994, "b": 8.148, "c": 9.21, "alpha": 63.89, "beta": 83.92, "gamma": 60.83}, "sites": [["Rb", "1a", 0, 0, 0], ["Np", "1a", 0.31, 0.5974, 0.5272], ["I", "1a", 0.6607, 0.8031, 0.9373], ["I", "1a", 0.9567, 0.4069, 0.1327], ["Br", "1a", 0.2496, 0.7062, 0.7712], ["Br", "1a", 0.2839, 0.2461, 0.7258], ["Br", "1a", 0.3312, 0.9484, 0.3238], ["Br", "1a", 0.3738, 0.4865, 0.2837], ["Br", "1a", 0.6936, 0.389, 0.6189], ["Br", "1a", 0.9286, 0.8107, 0.4272]]}}, "notes_on_the_results": {"notes": ["The crystal's relaxation moved far from the starting structure.", "The crystal's relaxation began in space group P1 with 10 atoms in the primitive cell, and ended within 0.03 Å of the higher symmetry of space group P-1.", "The formation energy is relative to bcc Rb, α-Np, solid I₂ and solid Br₂.", "The magnetic order is undecided, since the lowest states are too close to rank with confidence.", "The gap depends on the order: in r²SCAN+rVV10 and on the same k-points, another state, with a net moment of 2.0 μB per formula unit, has a gap that is 0.10 eV narrower.", "Spin–orbit coupling changes the gap by at most a third, and on average narrows the direct gaps by under a third of the least one, so the bands are taken not to be inverted by it."]}, "run_times": {"relaxation_and_ground_state": ["The learned potential PET-OMat, first guess at the structure, which DFT may not use (10 atoms): 12 s on 4 vCPUs (Intel Xeon).", "r²SCAN+rVV10 single point, 22 runs: from 32 s (10 atoms, 60 k-points, light settings) to 15 min (20 atoms, 40 k-points, spin-polarised, light settings) on 16 vCPUs (Intel Xeon), summing to 85 min.", "r²SCAN+rVV10 relaxation, with its SCF unconverged (10 atoms, 48 k-points, spin-polarised): 6.2 min on 16 vCPUs (Intel Xeon).", "r²SCAN+rVV10 relaxation, 6 runs (spin-polarised): from 3.5 min (10 atoms, 60 k-points, 2 steps) to 81 min (10 atoms, 48 k-points, 31 steps) on 16 vCPUs (Intel Xeon), summing to 2.3 h.", "r²SCAN+rVV10 single point with band energies, 3 runs (20 atoms, spin-polarised): from 7.5 min (18 k-points, bands at 13 k-points) to 16 min (60 k-points, bands at 118 k-points) on 16 vCPUs (Intel Xeon), summing to 39 min.", "r²SCAN+rVV10+SOC single point with band energies, 2 runs (20 atoms, 18 k-points): 39 min (bands at 13 k-points) and 1.8 h (with a search for the band edges over many further k-points) on 16 vCPUs (Intel Xeon).", "Together these used 110 vCPU-hours."]}}